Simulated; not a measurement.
{"formula": "Nb3Au", "space_group": "Pm-3n", "property": "the elastic constants, and the bulk, shear and Young's moduli, in a hybrid", "method": {"name": "small strains in a hybrid, starting from the crystal as relaxed in PBE0", "program": "dft", "run_in": "PBE0", "in_general": "The crystal is strained slightly along each independent direction, in the hybrid that relaxed it and its own magnetic order. Each cell's atoms are relaxed on a coarse k-mesh, and r²SCAN's change of stress on a fine one corrects for that, except in a magnetic or correlated insulator, or where a strain nearly closes r²SCAN's gap. The moduli are Hill's means at 0 K. The DFT code relaxes the crystal and each strained cell's atoms, and gives the stresses. Our own scripts combine them and fit the constants.", "caveats": ["Those differ slightly, which adds to the error of any difference between the runs, and can by itself fail a check."]}, "caution": "Some of these results are doubtful; see the notes after them.", "structure": {"cell": {"a": 5.207}, "sites": [["Nb", "6c", 0.25, 0, 0.5], ["Au", "2a", 0, 0, 0]], "relaxed_in": "PBE0", "starting_structure": "a measured one from the Crystallography Open Database"}, "values": {"bulk_modulus_in_GPa": null, "shear_modulus_in_GPa": null, "Young's_modulus_in_GPa": null}, "notes_on_the_results": {"notes": ["There are no reliable elastic constants in PBE0. A strained cell lies 4.4 meV per atom higher than it would if its stress were linear in the strain, so the stresses give no reliable elastic constants. That can happen where a strain lets an open shell's orbitals or spins settle into another state, or where the crystal is near an instability.", "A linear fit to the stresses all the same gives, in GPa, C₁₁ = 348, C₁₂ = 119, C₄₄ = 66.1 (atoms relaxed under strains of about 2%). Hill's mean of those gives a bulk modulus of 195 GPa and a shear modulus of 82.6 GPa. These numbers may be far off, and don't count as results."]}, "run_times": {"this_calculation": ["r²SCAN relaxation in a fixed cell for the elastic constants, 4 runs (8 atoms, 13×13×13 k-mesh, spin-polarised): from 15 s (1 step) to 4.1 min (4 steps) on 16 vCPUs, summing to 9.9 min.", "PBE0 relaxation in a fixed cell for the elastic constants, 3 runs (8 atoms, 54 k-points, spin-polarised): from 86 s (1 step) to 10 min (5 steps) on 16 vCPUs, summing to 16 min.", "r²SCAN single point for the elastic constants, 10 runs (8 atoms, spin-polarised): from 5 s (54 k-points) to 20 s (5×5×5 k-mesh) on 4 vCPUs, summing to 1.9 min.", "r²SCAN single point for the elastic constants, 5 runs (8 atoms, 13×13×13 k-mesh, spin-polarised): 25 s to 1.9 min each on 16 vCPUs (Intel Xeon), summing to 5.4 min.", "PBE0 single point for the elastic constants, 2 runs (8 atoms, 5×5×5 k-mesh, spin-polarised): 4.1 to 6.3 min each on 16 vCPUs.", "Together these used 11 vCPU-hours."]}}